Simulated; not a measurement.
{"material": "amorphous SiO₂/largely crystalline HfO₂ with an oxide layer of 75% Li and 25% Th", "family": "dipole layers between amorphous silica and largely crystalline hafnia", "design": {"dopant": "Th", "codopant": "Li", "share": 75}, "added_cations_1e14_per_cm2": {"Li": 5.44, "Th": 1.81}, "method": "Learned potentials made this structure. NEP89 quenched the two films, and PET-MAD relaxed them, and then, with every mass set to 25 u, melted the middle of the stack at 5000 K, held it at 3200 K for 4.5 ps, cooled it to 1400 K in 9 ps and then to 100 K, and relaxed it. r²SCAN at 500 eV (PAW, Γ point, dipole correction) then relaxed it for up to 12 steps, towards 0.12 eV/Å. Atoms tagged 0 stayed where the potentials put them, and those tagged 2 moved as one body. The undoped stacks' and crystalline oxides' values were calculated beforehand in the DFT code, with the same PAW files. A threshold shift is the vacuum step of a blank, which is the same stack with a layer of HfO₂, less this stack's.", "check_against_measurements": "This method missed its check: for six elements, differences between mean shifts were 0.32 V off, where 0.25 was allowed and predicting no change gives 0.44. That supports a large change's direction, and not its size. The other quantities are unchecked. No measured shift was compared for Li. No measured shift was compared for Th.", "limits": "There is no silicon channel, gate metal or fixed charge, and the layer was put at the interface by hand. The potentials have no explicit long-range electrostatics. PET-MAD's energies favour large dipoles more than r²SCAN's do, so it probably exaggerates differences between layers. The slab's free faces can set its gap. The melt's height is fixed by an assumed volume for each oxide, which the added thickness mostly repeats.", "note": "This is one small glass. Its step scatters from glass to glass by 0.6 to 1.2 V, depending on the layer, so only the mean of many is a prediction. A state's shares are as the DFT code divides it among the atoms, and another division would give other shares.", "zero_of_the_shifts": "The blank only adds HfO₂ to HfO₂, which should shift nothing, yet its vacuum step lies 0.26 ± 0.05 V from that of the stack with no layer, for an unknown cause. So the zero of these shifts is unsure by about that much, and those from the blank were mostly more negative than the measured ones.", "threshold_shift_of_all_cells_V": {"mean": -0.895, "standard_error": 0.072, "cells": 128, "mean_from_the_stack_with_no_layer": -0.631}, "r2SCAN": {"vacuum_step_hafnia_less_silica_eV": -1.331, "slab_gap_eV": 3.936, "highest_filled_state_shares": {"O": 0.94, "Si": 0.04, "Hf": 0.0, "Li": 0.02, "Th": 0.0}, "lowest_empty_state_shares": {"O": 0.34, "Si": 0.0, "Hf": 0.22, "Li": 0.0, "Th": 0.44}, "threshold_shift_V": -0.214, "largest_force_left_eV_per_angstrom": 0.095, "dopants": {"Li": {"effective_coordination_number": 3.35, "oxygen_bond_angstrom": 1.944, "share_of_its_oxygens_on_Si": 0.7, "share_of_its_oxygens_on_Hf": 0.65}, "Th": {"effective_coordination_number": 5.07, "oxygen_bond_angstrom": 2.318, "share_of_its_oxygens_on_Si": 0.62, "share_of_its_oxygens_on_Hf": 0.62}}, "Si_O_Si_bridges": 37, "oxygens_on_one_Si": 22, "O_O_bonds": 0}, "structure_from_the_learned_potentials": {"cell_angstrom": [10.5, 10.5, 28.0], "elements": "O Si Si Si O O O Si O O O O O O O Si O O Si Si O O Si O O Si O O Si O Si O Si O Si O O O Si O O O O O Si Si O O O Si O O O O Si O O Si O O O O O Si O Si O Si Si Si O O O O O Hf O Hf O O Hf Hf Hf Hf Hf O O O Hf O O O O Hf O Hf O O O O O O O O O O O O O Hf O Hf Hf O Hf Hf O O O O Hf Hf O O O Hf O O Hf O Hf Hf Hf O O O Hf O O O O Hf O O O Li O Li O Li O O Th O Li O Li Li Th", "tags": "111010100110101011000100100011101000011111101111011010101000010100111010111121111111212121222221221212221222122122211111211122211122221122122121111111111111111", "positions_angstrom": [[5.642, 1.28, 12.743], [6.47, 8.515, 10.386], [1.61, 6.654, 12.013], [6.634, 8.382, 7.466], [5.798, 4.045, 14.838], [3.826, 2.789, 8.781], [6.385, 9.822, 11.37], [9.465, 2.589, 8.233], [0.504, 2.255, 7.77], [1.078, 9.572, 15.267], [0.732, 6.282, 10.679], [0.215, 10.23, 7.727], [2.677, 2.447, 11.293], [9.564, 5.928, 6.046], [6.927, 2.672, 17.023], [0.152, 10.073, 6.092], [0.249, 2.652, 11.909], [4.304, 0.69, 10.494], [8.408, 1.641, 5.797], [4.251, 2.934, 7.241], [5.741, 6.997, 7.468], [2.453, 7.239, 8.933], [5.97, 5.375, 7.388], [7.142, 5.053, 6.325], [6.362, 5.216, 11.543], [5.689, 0.572, 6.059], [8.088, 7.968, 6.922], [10.138, 7.206, 8.357], [3.198, 2.415, 15.619], [2.065, 5.41, 12.896], [5.592, 4.717, 10.237], [8.391, 1.663, 7.432], [3.971, 2.268, 10.297], [6.766, 9.087, 8.908], [2.854, 0.858, 6.104], [1.548, 0.157, 5.432], [4.211, 0.313, 5.389], [1.151, 0.95, 9.937], [0.854, 7.433, 9.47], [7.66, 7.6, 10.977], [5.214, 3.204, 10.774], [8.745, 4.799, 18.486], [8.994, 10.446, 14.822], [4.683, 4.481, 6.942], [2.342, 9.968, 16.099], [3.661, 6.983, 10.01], [4.75, 1.869, 15.857], [9.229, 2.59, 9.844], [3.076, 2.492, 6.179], [9.491, 6.389, 15.078], [8.993, 4.684, 11.79], [6.43, 4.784, 8.824], [0.72, 8.824, 10.202], [9.149, 4.119, 7.837], [5.014, 0.118, 11.856], [2.651, 0.53, 7.715], [4.179, 5.452, 9.911], [9.586, 7.378, 6.823], [9.504, 0.503, 5.398], [8.792, 3.213, 5.398], [6.974, 1.133, 5.208], [8.137, 5.538, 14.685], [6.045, 9.573, 6.553], [6.167, 2.678, 15.568], [5.433, 1.809, 7.095], [8.686, 4.574, 6.343], [2.447, 1.124, 16.244], [1.3, 1.491, 11.452], [9.225, 3.122, 11.421], [1.196, 0.878, 8.348], [8.092, 2.266, 12.194], [10.424, 8.464, 5.926], [7.286, 1.764, 14.859], [0.886, 4.844, 18.278], [9.859, 2.059, 16.977], [4.957, 8.549, 14.205], [10.082, 1.259, 20.977], [2.849, 4.011, 18.698], [2.757, 3.118, 14.285], [6.509, 9.663, 14.236], [7.804, 6.231, 12.461], [10.114, 3.179, 18.57], [9.991, 6.428, 18.419], [7.007, 8.658, 18.093], [6.582, 5.038, 22.365], [6.203, 5.266, 17.424], [4.833, 8.99, 22.73], [4.703, 2.633, 19.025], [4.834, 7.622, 21.259], [6.364, 0.066, 17.451], [3.078, 3.788, 20.779], [6.582, 6.506, 20.971], [10.085, 3.788, 20.782], [10.082, 5.037, 22.368], [3.08, 1.259, 20.974], [8.373, 0.881, 16.551], [4.829, 3.741, 22.73], [1.335, 8.987, 22.731], [3.013, 7.301, 11.45], [10.081, 6.507, 20.975], [6.769, 7.808, 16.361], [1.334, 3.74, 22.742], [1.331, 0.93, 22.792], [8.332, 0.933, 22.791], [1.438, 2.467, 19.162], [8.328, 6.185, 22.789], [6.589, 3.786, 20.782], [4.833, 0.931, 22.784], [4.876, 8.599, 18.614], [4.832, 2.372, 21.258], [6.589, 9.035, 20.776], [10.481, 9.428, 13.585], [1.331, 7.622, 21.257], [1.331, 6.184, 22.789], [8.333, 7.624, 21.257], [7.626, 0.517, 13.199], [2.162, 7.169, 16.557], [6.356, 7.072, 13.603], [1.116, 7.911, 12.898], [3.626, 5.778, 18.537], [10.082, 10.284, 22.362], [2.939, 7.631, 18.234], [8.304, 2.418, 19.202], [4.109, 9.521, 12.631], [3.084, 6.508, 20.975], [6.584, 10.287, 22.361], [10.084, 9.036, 20.775], [8.701, 9.796, 17.725], [6.879, 3.896, 18.626], [8.383, 7.525, 19.134], [1.331, 2.375, 21.266], [8.334, 2.376, 21.264], [3.081, 10.283, 22.361], [8.337, 3.742, 22.741], [4.399, 6.678, 15.096], [1.306, 0.27, 12.486], [3.081, 5.036, 22.366], [6.586, 1.258, 20.972], [0.269, 5.462, 14.913], [4.834, 6.184, 22.792], [8.335, 8.99, 22.732], [6.262, 5.953, 15.537], [3.081, 9.035, 20.774], [3.016, 3.612, 16.727], [9.262, 7.639, 14.01], [6.266, 3.069, 12.428], [9.081, 9.999, 12.255], [2.172, 9.195, 11.608], [9.519, 6.949, 16.604], [1.979, 3.625, 12.664], [1.118, 7.556, 19.128], [5.006, 7.878, 10.129], [4.402, 0.441, 18.07], [2.436, 9.677, 17.73], [9.519, 9.368, 10.548], [3.847, 9.531, 15.635], [10.102, 9.604, 18.98], [7.892, 8.664, 15.019], [2.432, 5.474, 15.173]]}, "structure_after_r2SCAN": {"cell_angstrom": [10.5, 10.5, 28.0], "elements": "O Si Si Si O O O Si O O O O O O O Si O O Si Si O O Si O O Si O O Si O Si O Si O Si O O O Si O O O O O Si Si O O O Si O O O O Si O O Si O O O O O Si O Si O Si Si Si O O O O O Hf O Hf O O Hf Hf Hf Hf Hf O O O Hf O O O O Hf O Hf O O O O O O O O O O O O O Hf O Hf Hf O Hf Hf O O O O Hf Hf O O O Hf O O Hf O Hf Hf Hf O O O Hf O O O O Hf O O O Li O Li O Li O O Th O Li O Li Li Th", "tags": "111010100110101011000100100011101000011111101111011010101000010100111010111121111111212121222221221212221222122122211111211122211122221122122121111111111111111", "positions_angstrom": [[5.56, 1.272, 12.672], [6.448, 8.494, 10.37], [1.59, 6.637, 11.992], [6.634, 8.382, 7.466], [5.672, 3.974, 14.681], [3.826, 2.789, 8.781], [6.327, 9.794, 11.361], [9.465, 2.589, 8.233], [0.504, 2.255, 7.77], [0.891, 9.511, 15.206], [0.73, 6.262, 10.65], [0.215, 10.23, 7.727], [2.649, 2.42, 11.274], [9.564, 5.928, 6.046], [6.728, 2.611, 16.889], [0.152, 10.073, 6.092], [0.214, 2.63, 11.885], [4.267, 0.661, 10.429], [8.408, 1.641, 5.797], [4.251, 2.934, 7.241], [5.741, 6.997, 7.468], [2.451, 7.237, 8.918], [5.97, 5.375, 7.388], [7.142, 5.053, 6.325], [6.328, 5.191, 11.524], [5.689, 0.572, 6.059], [8.088, 7.968, 6.922], [10.138, 7.206, 8.357], [3.046, 2.318, 15.468], [2.022, 5.39, 12.877], [5.566, 4.694, 10.22], [8.391, 1.663, 7.432], [3.951, 2.248, 10.288], [6.766, 9.087, 8.908], [2.854, 0.858, 6.104], [1.548, 0.157, 5.432], [4.211, 0.313, 5.389], [1.124, 0.923, 9.932], [0.857, 7.425, 9.458], [7.644, 7.583, 10.934], [5.195, 3.182, 10.759], [8.549, 4.731, 18.335], [8.867, 10.37, 14.704], [4.683, 4.481, 6.942], [2.18, 9.875, 16.005], [3.648, 6.962, 9.999], [4.603, 1.781, 15.668], [9.203, 2.563, 9.832], [3.076, 2.492, 6.179], [9.38, 6.334, 14.967], [8.97, 4.666, 11.747], [6.43, 4.784, 8.824], [0.724, 8.81, 10.201], [9.149, 4.119, 7.837], [4.938, 0.092, 11.809], [2.651, 0.53, 7.715], [4.156, 5.431, 9.886], [9.586, 7.378, 6.823], [9.504, 0.503, 5.398], [8.792, 3.213, 5.398], [6.974, 1.133, 5.208], [8.024, 5.483, 14.584], [6.045, 9.573, 6.553], [6.016, 2.6, 15.413], [5.433, 1.809, 7.095], [8.686, 4.574, 6.343], [2.302, 1.035, 16.107], [1.271, 1.468, 11.444], [9.186, 3.1, 11.401], [1.196, 0.878, 8.348], [8.042, 2.251, 12.161], [10.424, 8.464, 5.926], [7.168, 1.706, 14.742], [0.692, 4.772, 18.092], [9.674, 2.006, 16.819], [4.863, 8.499, 14.137], [9.88, 1.197, 20.825], [2.654, 3.921, 18.555], [2.579, 3.045, 14.165], [6.391, 9.635, 14.157], [7.774, 6.213, 12.411], [9.914, 3.112, 18.408], [9.799, 6.346, 18.288], [6.843, 8.594, 17.944], [6.38, 4.976, 22.213], [6.015, 5.208, 17.285], [4.631, 8.928, 22.578], [4.505, 2.584, 18.883], [4.632, 7.56, 21.108], [6.221, -0.004, 17.319], [2.876, 3.726, 20.628], [6.38, 6.444, 20.819], [9.883, 3.726, 20.631], [9.88, 4.975, 22.216], [2.878, 1.197, 20.822], [8.203, 0.804, 16.426], [4.627, 3.679, 22.578], [1.133, 8.925, 22.579], [3.007, 7.265, 11.446], [9.879, 6.445, 20.823], [6.594, 7.751, 16.214], [1.132, 3.678, 22.59], [1.129, 0.868, 22.64], [8.13, 0.871, 22.639], [1.231, 2.406, 19.018], [8.126, 6.123, 22.637], [6.387, 3.724, 20.63], [4.631, 0.869, 22.632], [4.698, 8.531, 18.478], [4.63, 2.31, 21.107], [6.387, 8.973, 20.624], [10.384, 9.39, 13.481], [1.129, 7.56, 21.105], [1.129, 6.121, 22.637], [8.131, 7.562, 21.105], [7.542, 0.466, 13.084], [2.016, 7.217, 16.4], [6.262, 7.05, 13.508], [1.078, 7.885, 12.871], [3.372, 5.702, 18.323], [9.88, 10.222, 22.211], [2.759, 7.588, 18.106], [8.109, 2.346, 19.051], [4.02, 9.506, 12.577], [2.882, 6.446, 20.823], [6.382, 10.225, 22.209], [9.882, 8.974, 20.624], [8.552, 9.71, 17.582], [6.683, 3.83, 18.474], [8.189, 7.448, 18.992], [1.129, 2.312, 21.114], [8.132, 2.314, 21.112], [2.879, 10.221, 22.209], [8.135, 3.68, 22.589], [4.27, 6.602, 14.973], [1.252, 0.243, 12.472], [2.879, 4.974, 22.214], [6.384, 1.196, 20.82], [0.159, 5.412, 14.824], [4.632, 6.122, 22.64], [8.133, 8.928, 22.581], [6.122, 5.878, 15.394], [2.879, 8.973, 20.622], [2.893, 3.488, 16.61], [9.162, 7.566, 13.871], [6.216, 3.066, 12.426], [9.025, 9.988, 12.131], [2.148, 9.184, 11.605], [9.363, 6.915, 16.483], [1.84, 3.634, 12.582], [0.919, 7.493, 18.979], [4.986, 7.865, 10.105], [4.244, 0.372, 17.925], [2.25, 9.646, 17.648], [9.508, 9.392, 10.428], [3.696, 9.444, 15.569], [9.988, 9.47, 18.789], [7.781, 8.603, 14.898], [2.323, 5.408, 15.142]]}, "run_times": ["melt and quench of 2 cells with the learned potential PET-MAD, 64 runs (159 atoms): 2,558 to 6,768 s each on 4 vCPUs (AMD EPYC, Intel Xeon).", "r²SCAN relaxation, 128 runs (159 atoms): 116 to 1,027 s each on 16 vCPUs (AMD EPYC, Intel Xeon).", "HSE06 single point, 4 runs (159 atoms): 545 to 753 s each on 16 vCPUs (Intel Xeon)."]}